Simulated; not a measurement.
{"formula": "Ba6HfO8", "space_group": "Fm-3m", "property": "lattice thermal conductivity", "of": {"temperature_K": 300}, "method": {"name": "the phonons' Boltzmann equation with three-phonon, four-phonon and isotope scattering, and wave-like tunnelling between branches, on forces from r²SCAN", "program": "The DFT code, phono3py 4.13 and FourPhonon 1.3, with our own scripts for the force constants", "known_error": "In our test of r²SCAN near 300 K on 7 crystals with such strongly damped phonons, it was typically a factor of 1.4 from the measured value, and mostly too low."}, "notes": ["The crystal is taken as perfectly ordered, and any mixing of its elements on one kind of site, as in a solid solution, would usually lower the conductivity, and greatly if their masses differ widely.", "The conductivity is a mean over directions, for the perfect lattice as it is at 0 K, whether or not that survives to this temperature.", "The force constants were fitted to the forces in 42 randomly displaced supercells, with Born charges found by perturbation theory with r²SCAN.", "The strongest bonds set the cubic forces' share, which says little of a loosely held atom.", "The carriers' medians are weighted by the heat that each mode carries, and that of the free path needn't be the product of the other two. These medians follow whichever modes still carry the heat, so more scattering can raise them.", "Branches are counted from the lowest at each wavevector.", "The phonons' mesh has 729 wavevectors, and a listed mode's share of the heat is that of all its equivalent wavevectors together. The modes nearest Γ also stand for the longer waves that the mesh misses, so their shares, and those of the lowest frequencies, depend on the mesh.", "Tunnelling between branches is in the conductivity, and is left out of the shares of the heat and of the medians.", "The grains' walls are taken to scatter every phonon.", "Wavevectors q are in the reciprocal axes of the conventional cell.", "The values leave out spin–orbit coupling.", "The remaining notes are on the crystal's structure and ground state.", "The gap in r²SCAN is typically 20 to 30% too narrow, by our tests."], "caution": "Some of these results are doubtful; see the notes after them.", "structure": {"cell": {"a": 10.761}, "sites": [["Ba", "24d", 0, 0.25, 0.25], ["Hf", "4a", 0, 0, 0], ["O", "8c", 0.25, 0.25, 0.25], ["O", "24e", 0.1992, 0, 0]], "relaxed_in": "r²SCAN", "starting_structure": "a calculated one from the Alexandria database"}, "values": {"conductivity_W_per_m_K": 1.9, "isotopically_pure_conductivity_W_per_m_K": 1.9, "conductivity_in_100_nm_grains_W_per_m_K": 1.6, "frequency_below_which_heat_is_carried_in_100_nm_grains_cm-1": {"50%": 58, "90%": 299}, "percent_of_heat_by_the_lowest_three_branches_in_100_nm_grains": 31, "lattice_thermal_diffusivity_mm2_per_s": 1.0, "isochoric_heat_capacity_MJ_per_m3_K": 1.79, "heat_carriers": {"median_free_path_nm": 7.1, "median_speed_km_per_s": 2.4, "median_lifetime_ps": 3.7, "percent_of_heat_capacity_that_carries_half_the_heat": 1.6}, "frequency_below_which_heat_is_carried_cm-1": {"50%": 52, "90%": 258}, "percent_of_heat_by_frequency_cm-1": {"0 to 50": 49, "50 to 100": 25, "100 to 150": 7, "150 to 200": 3, "200 to 250": 6, "250 to 300": 2, "300 to 350": 3, "over 350": 5}, "percent_of_heat_by_branch": {"1": 11, "2": 19, "3": 8, "4": 8, "5": 4, "6": 16, "7 to 45": 34}, "modes_that_carry_the_most_heat": [{"branch": 1, "at": "q = (2/9, 0, 0)", "equivalent_wavevectors": 6, "frequency_cm-1": 17, "speed_km_per_s": 2.4, "lifetime_ps": 59, "percent_of_heat": 4.3}, {"branch": 2, "at": "q = (2/9, 0, 0)", "equivalent_wavevectors": 6, "frequency_cm-1": 17, "speed_km_per_s": 2.4, "lifetime_ps": 59, "percent_of_heat": 4.3}, {"branch": 2, "at": "q = (2/9, 2/9, 0)", "equivalent_wavevectors": 12, "frequency_cm-1": 25, "speed_km_per_s": 2.4, "lifetime_ps": 33, "percent_of_heat": 4.0}, {"branch": 4, "at": "q = (1/9, 1/9, 1/9)", "equivalent_wavevectors": 8, "frequency_cm-1": 28, "speed_km_per_s": 4.6, "lifetime_ps": 10, "percent_of_heat": 4.0}, {"branch": 1, "at": "q = (1/9, 1/9, 1/9)", "equivalent_wavevectors": 8, "frequency_cm-1": 15, "speed_km_per_s": 2.4, "lifetime_ps": 36, "percent_of_heat": 3.8}, {"branch": 2, "at": "q = (1/9, 1/9, 1/9)", "equivalent_wavevectors": 8, "frequency_cm-1": 15, "speed_km_per_s": 2.4, "lifetime_ps": 36, "percent_of_heat": 3.8}, {"branch": 6, "at": "q = (1/3, 1/9, 1/9)", "equivalent_wavevectors": 24, "frequency_cm-1": 52, "speed_km_per_s": 4.2, "lifetime_ps": 5.7, "percent_of_heat": 3.8}, {"branch": 6, "at": "q = (2/9, 0, 0)", "equivalent_wavevectors": 6, "frequency_cm-1": 32, "speed_km_per_s": 4.6, "lifetime_ps": 12, "percent_of_heat": 3.2}], "heat_capacity_weighted_anharmonic_linewidth_percent_of_frequency": 5.5, "cubic_forces_at_classical_thermal_displacements_percent_of_harmonic": 18, "four_phonon_percent_of_heat_carrying_phonons_scattering": 12, "tunnelling_percent_of_conductivity": 21}, "ground_state": {"method": "r²SCAN", "program": "dft", "energy_above_hull_meV_per_atom": 67, "magnetic_order": "none"}, "notes_on_the_results": {"notes": ["The conductivity would be 13% higher without four-phonon scattering, and unchanged in the relaxation-time approximation.", "Our own correction for the longest sound waves, which phono3py's mesh samples poorly, gives 9% of the conductivity.", "Tunnelling isn't calculated again for the mean values without four-phonon scattering, with one isotope of each element and in grains, but is held at 0.38 W/(m K).", "By the fitted force constants, the lowest optical mode at Γ is 26 cm⁻¹, with 99% of its kinetic energy on Ba; and the lowest mode of the waves that double the cell, at X, is 33 cm⁻¹, moving the atoms mostly across the wavevector, with 100% of its kinetic energy on Ba. Under 40 cm⁻¹ the fit can be off by tens of cm⁻¹, and can hide a weak instability.", "At 300 K its phonons are strongly damped. Heat then also shifts their frequencies, which is left out, and can change the value by a third or more.", "A separate calculation of its harmonic spectrum, by frozen waves, found no imaginary mode at its own wavevectors."]}, "run_times": {"this_property": ["Drawing of randomly displaced supercells: 2 s on 4 vCPUs (AMD EPYC).", "r²SCAN single point, 32 runs: from 17 s (45 atoms, 4 k-points) to 39 s (75 atoms, 2 k-points) on 4 vCPUs (AMD EPYC), summing to 15 min.", "r²SCAN single point, 14 runs: from 10 s (60 atoms, 4 k-points) to 23 s (75 atoms, 2×2×2 k-mesh) on 16 vCPUs (AMD EPYC), summing to 3.5 min.", "r²SCAN DFPT permittivity and Born charges with their ground state (15 atoms, 4×4×4 k-mesh, further k-points of its own for the field's response): 12 s on 16 vCPUs (AMD EPYC).", "phono3py and FourPhonon, phonon Boltzmann transport with three-phonon scattering and randomly sampled four-phonon processes, after a fit of force constants to given forces (15 atoms, 729 three-phonon q-points): 87 s on 16 vCPUs (AMD EPYC).", "Together these used 2.4 vCPU-hours."]}}